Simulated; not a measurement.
{"formula": "Ni4Ge3Si", "space_group": "P2_1/m", "property": "dilute substitutional solute", "of": {"solute": "As"}, "method": {"name": "r²SCAN supercell, relaxed in a fixed cell and corrected for its strain", "program": "dft", "known_error": "In pure non-magnetic metals, plain r²SCAN missed 22 measured heats of solution by 0.13 eV on average and up to 0.5, 32 changes of volume by 0.6 Å³ and up to 3.8, with transition metals' the worst, and 18 bindings with a vacancy by 0.07 eV and up to 0.2, and all three heats at saturation were 0.3 to 0.7 eV too high; no compound was checked."}, "notes": ["One atom of As took the place of one of Si or Ge or Ni in a supercell of 96 atoms that repeats every 10.6 Å, and the atoms were relaxed in the fixed cell. Each of eight unlike sites was calculated.", "No site between the atoms was calculated. Each relaxation kept its starting symmetry, so a lower form with less would have been missed. Zero-point motion and the entropy of vibrations are left out.", "An element's sites are numbered in the order in which the structure lists them."], "structure": {"cell": {"a": 5.28, "b": 3.406, "c": 11.514, "beta": 90.03}, "sites": [["Ni", "2e", 0.001, 0.25, 0.0984], ["Ni", "2e", 0.482, 0.25, 0.1567], ["Ni", "2e", 0.502, 0.25, 0.6577], ["Ni", "2e", 0.9933, 0.25, 0.5986], ["Ge", "2e", 0.3103, 0.25, 0.4579], ["Ge", "2e", 0.3122, 0.25, 0.9554], ["Ge", "2e", 0.8114, 0.25, 0.2903], ["Si", "2e", 0.8144, 0.25, 0.7921]], "relaxed_in": "r²SCAN", "starting_structure": "an ordered model of a disordered alloy, made by putting other elements into a structure from the Materials Project or the Crystallography Open Database and relaxing it with the learned potential PET-OMat"}, "values": {"replaces": "Si", "heat_of_solution_from_its_element_eV": -0.06, "chemical_potential_of_the_replaced_atom_for_that_heat_from_its_element_eV": -0.53, "heat_of_solution_at_saturation_eV": 0.1, "change_of_volume_Å3_per_solute_atom": 3.6}, "ground_state": {"method": "r²SCAN", "program": "dft", "energy_above_hull_meV_per_atom": 21, "magnetic_order": "none"}, "notes_on_the_results": {"notes": ["Its heat of solution on Si is −0.06 eV, counted from black As (space group Cmce, not its usual form), so dissolving it gives off heat. That is for the growth of the host that favours the solute most, with a chemical potential, counted from the element at 0 K, of −0.53 eV for Si, in equilibrium with solid NiGe from the Materials Project and solid Ni₂Si from the Materials Project. It would be 0.10 eV on Ge1, 0.11 eV on Ge2, 0.11 eV on Ge3, 2.49 eV on Ni1, 2.60 eV on Ni4, 2.71 eV on Ni3 and 2.74 eV on Ni2, in the growth that favours each. At saturation the heat on Si is 0.10 eV, with chemical potentials, counted from the elements at 0 K, of −0.16 eV for As and −0.53 eV for Si, in equilibrium with solid NiGe from the Materials Project, solid Ni₂Si from the Materials Project and solid NiAs₂ from the Materials Project. The higher that is, the less dissolves. The host lies 21 meV per atom above its competing phases, which set the chemical potentials. Its own atoms' are on average that much higher, and one element's may be several times that, which would shift the heats.", "Relaxing moves the nearest atoms: 6 Ni by 0.04 Å outwards on average. By the cell's stress and the host's bulk modulus, each atom of As would swell the crystal by 3.6 Å³, or 28% of a mean atom's volume. No moment was put on the solute."]}, "run_times": {"this_property": ["Choice of a supercell: 3 s on 16 vCPUs (AMD EPYC).", "r²SCAN single point, 19 runs: from 22 s (16 atoms, 720 k-points) to 10 min (96 atoms, 120 k-points) on 16 vCPUs (AMD EPYC), summing to 2.0 h.", "r²SCAN relaxation in a fixed cell, 16 runs (96 atoms, 3×3×3 k-mesh): from 3.1 min (4 steps) to 6.3 min (6 steps) on 16 vCPUs (AMD EPYC), summing to 66 min.", "Together these used 49 vCPU-hours.", "Its runs, timed or not, include those on the perfect crystal, but not any shared ones behind its elements' energies and its competing phases."]}}